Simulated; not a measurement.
{"material": "P6₃/mmc V₂AlC(0001) on P2₁/c MoO₂(100)", "family": "joints between two conductors", "design": {"substrate": "MoO2", "film": "V2AlC", "fit": 1}, "method": "One abrupt interface between two stoichiometric slabs in vacuum, at 0 K, with the film strained to the substrate. Indices are on the axes of each space group's standard setting. Each crystal was relaxed beforehand in r²SCAN+rVV10 in VASP. The learned potential PET-MAD ranked its faces and endings, and with D3 chose the arrangement, and but for magnetic metals and some other magnets set the film's thinning and inner displacements and each slab's far face, which DFT holds as they are. r²SCAN+rVV10 in our DFT code (PAW, 480 eV, dipole correction) relaxed up to 6 Å on each side of the interface, and the same atoms of each slab alone, for up to three pairs of endings. The values are those of the pair with the highest work of separation less the cost of its two cuts, which is the potential's less what the bare slabs gain in DFT.", "check_against_measurements": {"summary": "The works were compared with published values for 30 pairs. The 6 pairs of solid elements, whose values rest on estimated surface energies, were 0.27 J/m² off (root mean square), but the 24 of a metal on a carbide, nitride or boride, mostly measured as liquid drops and then raised by 28% (the median by which the solid metals' calculated surface energies exceed their liquids' measured surface tensions), were 1.3 J/m² too high on average, and their differences hardly beat predicting none (1.15 against 1.26 J/m²). The work functions of 41 faces, nearly all of elements, were 0.31 eV off, and 0.11 eV too low on average. Works between other compounds, and the distance, are unchecked. About a fifth of the library was added after this comparison: most of its magnets, ordered alloys and semimetals, every crystal of over 24 atoms, and those with Pr, Nd or a noble gas.", "properties": {"work of separation": {"bar": "missed, with an error in a change of 1.18 J/m², against a bar of 0.45 and 1.44 for predicting no change", "least_change_taken_as_resolved": "1.45 J/m²"}, "contact potential": {"bar": "missed, with an error in a change of 0.41 eV, against a bar of 0.30 and 0.82 for predicting no change", "least_change_taken_as_resolved": "0.45 eV"}}}, "warnings": ["MoO₂ is taken to have no magnetic order, and so has no spin here, whether or not r²SCAN would give it a moment.", "Nothing tests how far the two crystals would react in time, or whether this interface could be grown. Other faces, endings or oxygen contents can give very different values."], "substrate": {"formula": "MoO2", "space_group": "P2_1/c", "lattice_lengths_A": [5.534, 4.865, 5.636], "face": "(100)", "cells_in_the_ending": 1, "outer_planes_before_relaxing": "O₂, Mo₂ at 0.8 Å, O₂ at 1.3 Å, O₂ at 2.4 Å", "on_the_relaxed_bare_face": "each element's outermost atom lies at a depth of 0.0 Å for O and 0.8 Å for Mo", "bare_work_function_eV": 4.32}, "film": {"formula": "V2AlC", "space_group": "P6_3/mmc", "lattice_lengths_A": [2.88, 2.88, 13.097], "face": "(0001)", "cells_in_the_ending": 1, "outer_planes_before_relaxing": "V, C at 1.1 Å, V at 2.3 Å", "on_the_relaxed_bare_face": "each element's outermost atom lies at a depth of 0.0 Å for V, 1.1 Å for C and 4.4 Å for Al", "note": "The lattice lengths are the unstrained crystal's, and the bare levels the strained film's.", "bare_work_function_eV": 5.01}, "fit": "4 cells of V₂AlC(0001) on 1 of MoO₂(100), with [1-100] along [010], in 27.4 Å² and 68 atoms; the film is strained by −2.1% and −2.5% in the plane and +1.3% along its normal", "values": {"work_of_separation_J_per_m2": 3.69, "shortest_distance_across_A": 2.07, "contact_potential_eV": 0.69}, "standard_errors": {}, "definitions": {"work_of_separation_J_per_m2": "The energy to part the interface into two relaxed slabs, with the film still strained.", "shortest_distance_across_A": "The shortest distance between an atom of the substrate and one of the film.", "contact_potential_eV": "The film's work function less the substrate's, on the bare faces that join."}, "search": ["the learned potential PET-MAD, with D3's dispersion, relaxed 32 placings of 2 pairs of endings, and has a work of separation of 4.17 J/m² for this one", "MoO₂ ends, before relaxing and in one cell of its face, in O₂, Mo₂ at 0.8 Å, O₂ at 1.3 Å, O₂ at 2.4 Å", "V₂AlC ends, before relaxing and in one cell of its face, in V, C at 1.1 Å, V at 2.3 Å"], "other_endings": [], "bonding": "shortest distance across 2.07 Å (V–O, the film's atom first); contacts within 1.17 times their covalent radii and 0.7 Å of both atoms' shortest: V–O 21.9 per nm² at 2.07–2.09 Å, V–Mo 3.6 per nm² at 2.51 Å", "structure": {"cell_A": [[4.865, 0.0, 0.0], [0.0, 5.636, 0.0], [0.0, 0.0, 40.32]], "symbols": "O O Mo Mo O O O O Mo Mo O O O O Mo Mo O O O O Mo Mo O O O O Mo Mo O O O O Mo Mo O O Al V C V Al V C V Al V C V Al V C V Al V C V Al V C V Al V C V Al V C V", "substrate_atoms": 36, "positions_from_the_learned_potential_A": [[1.11, 2.23, 7.16], [1.33, 5.05, 7.16], [0.16, 0.65, 7.91], [2.28, 3.47, 7.9], [3.52, 1.95, 8.37], [3.77, 4.76, 8.37], [1.36, 3.89, 9.52], [1.08, 1.07, 9.52], [4.79, 5.14, 10.08], [2.51, 2.32, 10.08], [3.89, 3.47, 10.84], [3.41, 0.66, 10.84], [0.96, 5.1, 11.87], [1.47, 2.28, 11.87], [0.04, 3.41, 12.66], [2.39, 0.6, 12.66], [3.5, 4.67, 13.23], [3.8, 1.85, 13.23], [1.37, 1.04, 14.3], [1.07, 3.85, 14.3], [4.83, 2.29, 14.86], [2.47, 5.11, 14.86], [3.87, 0.63, 15.67], [3.43, 3.46, 15.67], [1.01, 2.2, 16.66], [1.41, 5.02, 16.66], [0.03, 0.56, 17.43], [2.41, 3.4, 17.44], [3.6, 1.92, 18.11], [3.67, 4.76, 18.13], [1.24, 3.69, 19.04], [1.2, 0.87, 19.0], [0.05, 5.05, 19.67], [2.35, 2.2, 19.64], [3.72, 3.65, 20.74], [3.66, 0.88, 20.74], [1.24, 5.09, 33.16], [0.42, 0.86, 30.95], [4.47, 5.09, 29.81], [1.23, 5.09, 28.65], [0.42, 0.86, 26.49], [1.24, 5.09, 24.31], [4.46, 5.09, 23.18], [0.39, 0.85, 22.05], [1.24, 2.27, 33.16], [0.42, 3.68, 30.95], [4.47, 2.27, 29.81], [1.23, 2.27, 28.65], [0.42, 3.68, 26.49], [1.25, 2.26, 24.32], [4.49, 2.27, 23.23], [0.4, 3.67, 22.08], [3.67, 0.86, 33.16], [2.85, 2.27, 30.95], [2.04, 0.86, 29.81], [3.66, 0.86, 28.65], [2.85, 2.27, 26.49], [3.65, 0.85, 24.34], [2.04, 0.86, 23.17], [2.89, 2.3, 22.1], [3.67, 3.68, 33.16], [2.85, 5.09, 30.95], [2.04, 3.68, 29.81], [3.66, 3.68, 28.65], [2.85, 5.09, 26.49], [3.66, 3.69, 24.35], [2.04, 3.69, 23.2], [2.84, 5.09, 22.0]], "relaxed_positions_A": [[1.11, 2.23, 7.16], [1.33, 5.05, 7.16], [0.16, 0.65, 7.91], [2.28, 3.47, 7.9], [3.52, 1.95, 8.37], [3.77, 4.76, 8.37], [1.36, 3.89, 9.52], [1.08, 1.07, 9.52], [4.79, 5.14, 10.08], [2.51, 2.32, 10.08], [3.89, 3.47, 10.84], [3.41, 0.66, 10.84], [0.96, 5.1, 11.87], [1.47, 2.28, 11.87], [0.04, 3.41, 12.66], [2.39, 0.6, 12.66], [3.5, 4.67, 13.23], [3.8, 1.85, 13.23], [1.37, 1.04, 14.3], [1.07, 3.85, 14.3], [4.83, 2.29, 14.86], [2.47, 5.11, 14.86], [3.88, 0.62, 15.65], [3.42, 3.45, 15.66], [1.0, 2.22, 16.66], [1.42, 5.04, 16.65], [0.02, 0.58, 17.44], [2.4, 3.41, 17.43], [3.56, 1.91, 18.07], [3.7, 4.75, 18.1], [1.24, 3.73, 19.02], [1.17, 0.91, 19.02], [0.05, 5.07, 19.68], [2.35, 2.24, 19.63], [3.7, 3.65, 20.72], [3.65, 0.88, 20.71], [1.26, 5.09, 33.18], [0.45, 0.86, 30.96], [4.5, 5.09, 29.82], [1.26, 5.09, 28.66], [0.45, 0.86, 26.5], [1.26, 5.09, 24.29], [4.49, 5.08, 23.19], [0.38, 0.86, 22.04], [1.26, 2.27, 33.18], [0.45, 3.68, 30.96], [4.5, 2.27, 29.82], [1.26, 2.27, 28.66], [0.45, 3.68, 26.5], [1.28, 2.26, 24.31], [4.51, 2.27, 23.23], [0.41, 3.65, 22.06], [3.7, 0.86, 33.18], [2.88, 2.27, 30.96], [2.07, 0.86, 29.82], [3.69, 0.86, 28.66], [2.88, 2.27, 26.5], [3.68, 0.85, 24.33], [2.06, 0.86, 23.17], [2.93, 2.28, 22.07], [3.7, 3.68, 33.18], [2.88, 5.09, 30.96], [2.07, 3.68, 29.82], [3.69, 3.68, 28.66], [2.88, 5.09, 26.5], [3.68, 3.69, 24.33], [2.06, 3.68, 23.19], [2.9, 5.08, 22.01]], "largest_force_eV_per_A": 0.039}, "run_times": ["structure search with the learned potential PET-MAD and D3 (68 atoms): 145 s on 16 vCPUs (AMD EPYC).", "r²SCAN+rVV10 relaxation of a slab in our DFT code, 3 runs (32 to 68 atoms): 23 to 88 s each on 16 vCPUs (AMD EPYC).", "r²SCAN+rVV10 single point of a slab in our DFT code, 3 runs (32 to 68 atoms): 33 to 88 s each on 16 vCPUs (AMD EPYC)."]}